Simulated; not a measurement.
{"formula": "Hf4AuPN2", "space_group": "P-6m2", "property": "orbital make-up of the electronic states", "method": {"name": "r²SCAN, with Löwdin's projections of the states", "program": "our DFT code", "known_error": "In our tests on 61 crystals, our DFT code and VASP agreed within 0.05 eV on a centre and 1 point on a share nine times in ten, but another choice of orbitals often changes a share by 10 to 60% of itself, and typically moves a centre by 0.1 eV, or by 0.3 for an early metal's d and 0.7 for a metal's p."}, "notes": ["Our DFT code projects the states on free atoms' orbitals, made orthogonal by Löwdin's method, and our own script averages over energy, so counts and shares are approximate.", "A shell's centre is the mean energy of the middle 80% of its filled states, over all its element's atoms, and its marks are the means around their 10% and 90% points. Its count includes its share of the bonds, so a formally empty shell has one too.", "What a shell has below the lowest energy that is counted, as in the 2s bands of N, O and F, is left out, so its count can be short.", "Energies are from the Fermi level, and states are counted down to −12 eV. A shell may have gaps between its marks, so its centre is a mean and needn't be a level. Weight in a distant band can pull a mark far out, and the centre too.", "Densities of states are of both spins, and are converged to about 5%, except beside narrow peaks and in dips. Those at the Fermi level are averaged over about 0.1 eV, so beside a steep edge they take in its tail.", "The rest of the states lies in shells that aren't named, such as most elements' outer s, or in no orbital, as between the atoms. Most metals' empty p shells aren't projected on, so their neighbours' counts and shares take in part of that weight.", "These states are calculated without spin–orbit coupling, which would split Au 5d and Hf 5d."], "structure": {"cell": {"a": 3.307, "c": 12.849}, "sites": [["Hf", "2g", 0, 0, 0.3629], ["Hf", "2h", "1/3", "2/3", 0.1707], ["Au", "1a", 0, 0, 0], ["P", "1d", "1/3", "2/3", 0.5], ["N", "2i", "2/3", "1/3", 0.2639]], "relaxed_in": "r²SCAN", "starting_structure": "a calculated one from the Open Quantum Materials Database"}, "values": {"filled_shells": {"Hf 5d": {"electrons_per_atom": 2.8, "centre_eV": -3.36, "lower_mark_eV": -6.9, "upper_mark_eV": -0.5}, "Au 5d": {"electrons_per_atom": 9.5, "centre_eV": -4.84, "lower_mark_eV": -5.8, "upper_mark_eV": -3.5}, "P 3p": {"electrons_per_atom": 3.7, "centre_eV": -3.7, "lower_mark_eV": -6.1, "upper_mark_eV": -1.3}, "N 2p": {"electrons_per_atom": 4.1, "centre_eV": -5.6, "lower_mark_eV": -7.0, "upper_mark_eV": -4.0}}, "states_at_the_fermi_level_per_eV_per_atom": 0.27, "mean_states_per_eV_per_atom_in_ranges_from_the_fermi_level": {"−1.5 to 0 eV": 0.46, "−0.3 to 0 eV": 0.43, "0 to 0.3 eV": 0.27, "0 to 1.5 eV": 0.29}, "shares_at_the_fermi_level_percent": {"Hf 5d": 72, "N 2p": 7, "Au 5d": 4, "P 3p": 3, "the rest": 14}, "states_at_the_fermi_level_per_eV_per_atom_of_its_element": {"Hf 5d": 0.39, "Au 5d": 0.088, "P 3p": 0.071, "N 2p": 0.071}}, "ground_state": {"method": "r²SCAN", "program": "our DFT code", "energy_above_hull_meV_per_atom": 111, "magnetic_order": "none"}, "notes_on_the_results": {"notes": ["Within 1.5 eV of the Fermi level the density of states, per eV and atom and averaged over about 0.1 eV, is highest (0.78) at −1.35 eV. It stays above half of that from −1.73 to −1.12 eV, which reaches beyond those 1.5 eV. Within 1.5 eV of the Fermi level it is lowest (0.26) at +0.55 eV."]}, "run_times": {"this_property": ["Our DFT code, r²SCAN single point with density of states (8 atoms, 432 k-points, 2,645-point k-mesh for the density of states): 72 s on 4 vCPUs (AMD EPYC)."]}}